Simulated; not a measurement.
{"formula": "Sr2CuCl6", "space_group": "P2_1/c", "property": "refractive index and optical absorption", "method": {"name": "r²SCAN+rVV10 by independent particles, moved to HSE06's gap, without excitons, local fields, phonons or spin–orbit coupling", "program": "dft", "known_error": "We have no test on magnets, and in our tests on 54 other crystals with direct gaps over 1.2 eV, it missed the refractive index measured below the gap by 3% on average."}, "notes": ["The onsets share the error of HSE06's gap. In our tests on 44 magnetic insulators of 3d metals, HSE06 missed the measured gap, mostly an edge of absorption, by 0.7 eV on average, and was usually too wide.", "The remaining notes are on the crystal's structure and ground state.", "Without a U, the gap in r²SCAN+rVV10 of a compound with moments on an open d shell can be several times too narrow.", "r²SCAN+rVV10 can choose the wrong magnetic order, or give one to a crystal that really has none."], "caution": "Some of these results are doubtful; see the notes after them.", "structure": {"cell": {"a": 6.254, "b": 7.757, "c": 10.873, "beta": 123.9}, "sites": [["Sr", "4e", 0.2878, 0.1157, 0.7396], ["Cu", "2a", 0, 0, 0], ["Cl", "4e", 0.1414, 0.0213, 0.243], ["Cl", "4e", 0.2244, 0.6812, 0.0552], ["Cl", "4e", 0.3631, 0.1532, 0.0473]], "relaxed_in": "r²SCAN+rVV10", "starting_structure": "a calculated one from the Alexandria database"}, "values": {"refractive_index_at_long_wavelengths": 1.79, "electronic_permittivity": 3.21, "refractive_index_at_589_nm": 1.84, "refractive_index_at_589_nm_by_polarisation": {"along b": 1.79, "at 21° from a": 1.83, "at 13° from c": 1.9}, "birefringence_at_long_wavelengths": 0.077, "birefringence_at_589_nm": 0.107, "abbe_number": 18, "onset_of_direct_absorption_at_1_per_μm_eV": 2.93, "onset_above_band_gap_eV": 0.11, "onset_of_direct_absorption_at_10_per_μm_eV": 3.0, "direct_absorption_at_589_nm_per_μm": 0, "efficiency_of_an_ideal_solar_cell_0.5_μm_thick_by_direct_absorption_percent": 2.9}, "ground_state": {"method": "r²SCAN+rVV10", "program": "dft", "energy_above_hull_meV_per_atom": 6, "magnetic_order": "ferromagnetic", "kind_of_order_is_decided_in_this_method": false}, "notes_on_the_results": {"notes": ["Every transition is moved up by 1.85 eV, which makes the least direct gap 2.89 eV, as in HSE06. The band gap in HSE06 is 2.81 eV, and without a phonon or the flip of a spin nothing is absorbed between the two.", "The transition across r²SCAN+rVV10's least direct gap, at Γ, is forbidden or nearly so: its Kane energy 2|p|²/m is under 0.01 eV. No transition at that point up to 3.0 eV higher has a mean Kane energy of 1 eV.", "The polarisations' onsets lie close together: their spread, from where one reaches 1 per μm to where all do, is 0.03 eV.", "Up to 10 eV, the mean ε₂, smoothed by 0.1 eV, has peaks of 0.59 at 3.0 eV, 1.4 at 4.0 eV, 0.71 at 4.7 eV and 0.82 at 6.2 eV.", "Sunlight (AM1.5G) offers 3.0 mA/cm² above the band gap of 2.81 eV, of which a film 500 nm thick on a mirror, with no reflection at its front, absorbs 1.3 by direct transitions. With only the radiative loss of a perfect absorber with that gap, a film's efficiency would be 2.9%. That is as uncertain as the absorption near the edge.", "The shift exceeds the gap that it corrects, so the strength of the absorption near the edge is uncertain. Where that absorption is strong, the index is uncertain too, even at long wavelengths. In a magnet one shift for all transitions is crude, and those within an ion's own shell, which colour many such crystals, are missing.", "The remaining notes are on the crystal's structure and ground state.", "The magnetic order is undecided, since the lowest states are too close to rank with confidence."]}, "run_times": {"this_property": ["HSE06 single point with band energies (18 atoms, 24 k-points, bands at 5 k-points, spin-polarised): 2.0 min on 16 vCPUs (Intel Xeon).", "r²SCAN+rVV10 single point with independent-particle optics (18 atoms, 96 k-points, 48-point k-mesh for the optics, 183 bands, k·p interpolation between the k-points, spin-polarised): 92 s on 16 vCPUs (Intel Xeon).", "r²SCAN+rVV10 single point with independent-particle optics (18 atoms, 96 k-points, 1 k-point for the optics, 47 empty bands, spin-polarised): 2.4 min on 16 vCPUs (Intel Xeon).", "Together these used 95 vCPU-minutes."]}}